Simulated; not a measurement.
{"material": "amorphous SiO₂/largely crystalline HfO₂ with an oxide layer of 75% Ra and 25% Ta", "family": "dipole layers between amorphous silica and largely crystalline hafnia", "design": {"dopant": "Ra", "codopant": "Ta", "share": 25}, "added_cations_1e14_per_cm2": {"Ra": 5.44, "Ta": 1.81}, "method": "Learned potentials made this structure. NEP89 quenched the two films, and PET-MAD relaxed them, and then, with every mass set to 25 u, melted the middle of the stack at 5000 K, held it at 3200 K for 4.5 ps, cooled it to 1400 K in 9 ps and then to 100 K, and relaxed it. r²SCAN at 500 eV (PAW, Γ point, dipole correction) then relaxed it for up to 12 steps, towards 0.12 eV/Å. Atoms tagged 0 stayed where the potentials put them, and those tagged 2 moved as one body. The undoped stacks' and crystalline oxides' values were calculated beforehand in the DFT code, with the same PAW files. A threshold shift is the vacuum step of a blank, which is the same stack with a layer of HfO₂, less this stack's.", "check_against_measurements": "This method missed its check: for six elements, differences between mean shifts were 0.32 V off, where 0.25 was allowed and predicting no change gives 0.44. That supports a large change's direction, and not its size. The other quantities are unchecked. No measured shift was compared for Ra.", "limits": "There is no silicon channel, gate metal or fixed charge, and the layer was put at the interface by hand. The potentials have no explicit long-range electrostatics. PET-MAD's energies favour large dipoles more than r²SCAN's do, so it probably exaggerates differences between layers. The slab's free faces can set its gap. The melt's height is fixed by an assumed volume for each oxide, which the added thickness mostly repeats.", "note": "This is one small glass. Its step scatters from glass to glass by 0.6 to 1.2 V, depending on the layer, so only the mean of many is a prediction. A state's shares are as the DFT code divides it among the atoms, and another division would give other shares.", "zero_of_the_shifts": "The blank only adds HfO₂ to HfO₂, which should shift nothing, yet its vacuum step lies 0.26 ± 0.05 V from that of the stack with no layer, for an unknown cause. So the zero of these shifts is unsure by about that much, and those from the blank were mostly more negative than the measured ones.", "threshold_shift_of_all_cells_V": {"mean": -0.951, "standard_error": 0.089, "cells": 128, "mean_from_the_stack_with_no_layer": -0.686}, "r2SCAN": {"vacuum_step_hafnia_less_silica_eV": 1.53, "slab_gap_eV": 2.137, "highest_filled_state_shares": {"O": 0.84, "Si": 0.0, "Hf": 0.0, "Ra": 0.16, "Ta": 0.0}, "lowest_empty_state_shares": {"O": 0.62, "Si": 0.3, "Hf": 0.0, "Ra": 0.04, "Ta": 0.03}, "threshold_shift_V": -2.7, "largest_force_left_eV_per_angstrom": 0.103, "dopants": {"Ra": {"effective_coordination_number": 4.67, "oxygen_bond_angstrom": 2.678, "share_of_its_oxygens_on_Si": 0.05, "share_of_its_oxygens_on_Hf": 0.76}, "Ta": {"effective_coordination_number": 4.13, "oxygen_bond_angstrom": 1.878, "share_of_its_oxygens_on_Si": 0.38, "share_of_its_oxygens_on_Hf": 0.25}}, "Si_O_Si_bridges": 45, "oxygens_on_one_Si": 5, "O_O_bonds": 0}, "structure_from_the_learned_potentials": {"cell_angstrom": [10.5, 10.5, 30.0], "elements": "O O O O O Si Si O O O O O O O Si O O Si O O O Si Si Si Si O O Si O O O Si O Si O O O O O O O Si O O O Si O Si O O Si Si O O Si O Si O O Si Si O O O Si O Si O O Si O Si Hf Hf Hf Hf Hf O O O O Hf O O Hf O Hf Hf Hf O O O O Hf O Hf O O O O O O O O O O O O O O O Hf Hf O Hf O Hf O O O Hf O Hf O O O O Hf O Hf O Hf Hf Hf O O O O O O O O O Hf O Ra O O O Ta Ra O O Ra Ra O O Ra O Ra O Ta O", "tags": "1110111100111110000111101000101100000110110110000100000100101100011000012121212121222121221112221112222122112112122122121111221111112122122122111111111111111111111", "positions_angstrom": [[3.277, 9.01, 13.003], [0.576, 9.736, 12.77], [2.24, 4.74, 10.074], [6.349, 4.383, 5.763], [7.167, 8.845, 9.478], [4.756, 9.244, 12.245], [1.832, 3.887, 11.354], [5.566, 10.186, 13.274], [3.03, 7.819, 6.115], [0.044, 4.913, 8.493], [10.372, 0.406, 9.838], [5.736, 2.558, 12.256], [8.47, 9.537, 11.912], [7.964, 3.973, 12.215], [2.054, 9.712, 12.143], [4.617, 9.996, 6.284], [5.6, 1.878, 5.769], [1.66, 4.864, 8.55], [2.139, 3.711, 7.517], [2.137, 4.319, 12.784], [7.735, 7.096, 11.351], [6.564, 3.677, 11.427], [2.478, 9.343, 9.235], [7.954, 4.515, 6.027], [6.212, 6.652, 10.971], [3.749, 8.804, 8.464], [10.024, 2.492, 7.449], [2.183, 3.877, 5.896], [6.592, 3.12, 9.903], [4.959, 3.397, 7.842], [9.135, 10.492, 14.346], [10.118, 1.797, 10.608], [3.728, 3.622, 5.467], [8.817, 10.15, 6.163], [9.662, 0.844, 5.432], [1.021, 2.878, 5.301], [1.15, 9.013, 8.462], [4.658, 10.153, 10.886], [6.125, 6.575, 9.356], [2.187, 6.271, 7.954], [1.018, 2.619, 10.889], [3.579, 0.845, 10.555], [5.723, 0.973, 8.242], [9.651, 8.365, 9.914], [2.166, 8.852, 10.764], [6.803, 7.678, 8.314], [1.872, 5.429, 5.488], [10.202, 9.527, 8.946], [5.679, 7.827, 7.145], [2.691, 0.447, 9.28], [5.149, 3.364, 6.215], [10.038, 2.383, 5.821], [9.385, 9.998, 7.664], [8.171, 4.303, 7.643], [5.798, 0.552, 6.66], [4.225, 2.245, 10.128], [9.48, 3.697, 8.391], [8.848, 3.365, 5.281], [9.55, 1.371, 12.06], [4.233, 8.568, 6.95], [8.245, 8.502, 10.69], [9.256, 2.919, 9.813], [7.244, 10.468, 6.28], [8.555, 5.945, 5.511], [9.135, 7.288, 6.23], [5.814, 5.17, 11.535], [5.427, 2.403, 9.002], [8.223, 7.359, 7.589], [0.26, 7.228, 6.408], [1.817, 6.752, 6.443], [8.934, 8.699, 5.428], [9.537, 10.409, 12.816], [1.105, 1.267, 24.283], [5.426, 4.82, 20.561], [3.7, 3.017, 23.198], [10.292, 8.186, 20.605], [8.948, 6.517, 23.175], [4.025, 3.023, 21.138], [2.583, 4.766, 22.902], [6.364, 8.737, 18.688], [7.828, 4.768, 22.89], [2.646, 3.027, 19.724], [5.07, 3.021, 24.671], [7.512, 10.011, 24.708], [6.364, 1.265, 24.294], [9.294, 8.419, 18.904], [3.7, 6.519, 23.195], [7.987, 2.952, 19.303], [8.946, 10.017, 23.174], [2.257, 3.014, 24.719], [9.263, 1.248, 19.104], [9.34, 4.539, 18.878], [3.695, 8.249, 19.067], [6.365, 4.767, 24.291], [10.315, 3.016, 24.65], [1.109, 4.764, 24.285], [1.189, 3.03, 21.051], [6.539, 2.992, 20.845], [1.479, 4.535, 19.026], [5.11, 1.273, 22.712], [5.11, 8.267, 22.711], [7.514, 6.517, 24.706], [2.255, 6.517, 24.712], [3.952, 10.091, 20.983], [7.829, 8.266, 22.887], [10.357, 1.27, 22.693], [6.549, 4.347, 18.779], [9.217, 3.038, 21.004], [10.358, 8.271, 22.695], [3.925, 6.449, 20.998], [4.036, 1.439, 19.077], [6.366, 8.264, 24.29], [8.329, 1.116, 15.974], [7.513, 3.018, 24.708], [1.109, 8.268, 24.282], [6.386, 6.569, 20.355], [3.698, 10.02, 23.194], [5.069, 10.02, 24.666], [9.326, 2.649, 14.654], [2.254, 10.018, 24.715], [2.76, 10.246, 19.213], [9.274, 6.446, 21.081], [5.451, 1.239, 20.64], [6.515, 9.992, 20.829], [10.316, 6.518, 24.649], [5.069, 6.518, 24.671], [9.183, 10.024, 21.033], [5.281, 8.257, 20.492], [3.965, 4.641, 19.028], [2.732, 6.36, 19.027], [1.512, 1.479, 19.046], [10.478, 4.79, 20.536], [8.946, 3.018, 23.175], [0.081, 1.233, 20.574], [2.582, 1.269, 22.9], [10.357, 4.765, 22.697], [6.419, 3.426, 14.582], [2.584, 8.271, 22.901], [5.108, 4.772, 22.712], [1.123, 9.802, 20.287], [10.313, 10.023, 24.648], [7.828, 1.266, 22.896], [1.148, 6.737, 20.181], [7.915, 10.041, 19.245], [8.139, 2.742, 17.066], [7.484, 6.489, 17.802], [2.479, 9.909, 17.297], [8.4, 10.098, 17.118], [3.959, 1.952, 14.554], [8.182, 3.971, 14.156], [0.397, 8.735, 16.644], [6.418, 0.94, 15.475], [2.598, 0.751, 11.87], [0.35, 4.188, 16.722], [5.212, 2.94, 17.162], [1.921, 6.585, 17.212], [5.27, 7.73, 11.842], [4.883, 9.064, 16.566], [5.377, 6.629, 16.031], [4.253, 5.716, 14.161], [6.692, 1.263, 18.913], [5.54, 1.573, 13.905], [8.82, 5.425, 15.012]]}, "structure_after_r2SCAN": {"cell_angstrom": [10.5, 10.5, 30.0], "elements": "O O O O O Si Si O O O O O O O Si O O Si O O O Si Si Si Si O O Si O O O Si O Si O O O O O O O Si O O O Si O Si O O Si Si O O Si O Si O O Si Si O O O Si O Si O O Si O Si Hf Hf Hf Hf Hf O O O O Hf O O Hf O Hf Hf Hf O O O O Hf O Hf O O O O O O O O O O O O O O O Hf Hf O Hf O Hf O O O Hf O Hf O O O O Hf O Hf O Hf Hf Hf O O O O O O O O O Hf O Ra O O O Ta Ra O O Ra Ra O O Ra O Ra O Ta O", "tags": "1110111100111110000111101000101100000110110110000100000100101100011000012121212121222121221112221112222122112112122122121111221111112122122122111111111111111111111", "positions_angstrom": [[3.314, 8.969, 12.959], [0.592, 9.644, 12.676], [2.255, 4.727, 10.044], [6.349, 4.383, 5.763], [7.17, 8.85, 9.437], [4.791, 9.189, 12.204], [1.912, 3.839, 11.329], [5.632, 10.094, 13.221], [3.03, 7.819, 6.115], [0.044, 4.913, 8.493], [10.382, 0.411, 9.802], [5.768, 2.46, 12.305], [8.476, 9.528, 11.83], [8.013, 3.85, 12.268], [2.092, 9.667, 12.131], [4.617, 9.996, 6.284], [5.6, 1.878, 5.769], [1.66, 4.864, 8.55], [2.139, 3.711, 7.517], [2.289, 4.254, 12.741], [7.762, 7.046, 11.279], [6.596, 3.6, 11.505], [2.479, 9.349, 9.239], [7.954, 4.515, 6.027], [6.224, 6.58, 10.964], [3.749, 8.804, 8.464], [10.024, 2.492, 7.449], [2.183, 3.877, 5.896], [6.608, 3.058, 9.939], [4.959, 3.397, 7.842], [9.173, 10.25, 14.284], [10.146, 1.786, 10.612], [3.728, 3.622, 5.467], [8.817, 10.15, 6.163], [9.662, 0.844, 5.432], [1.021, 2.878, 5.301], [1.15, 9.013, 8.462], [4.669, 10.14, 10.859], [6.152, 6.546, 9.323], [2.187, 6.271, 7.954], [1.048, 2.611, 10.835], [3.592, 0.83, 10.569], [5.723, 0.973, 8.242], [9.645, 8.338, 9.864], [2.19, 8.822, 10.737], [6.803, 7.678, 8.314], [1.872, 5.429, 5.488], [10.202, 9.527, 8.946], [5.679, 7.827, 7.145], [2.703, 0.448, 9.277], [5.149, 3.364, 6.215], [10.038, 2.383, 5.821], [9.385, 9.998, 7.664], [8.171, 4.303, 7.643], [5.798, 0.552, 6.66], [4.206, 2.247, 10.122], [9.48, 3.697, 8.391], [8.848, 3.365, 5.281], [9.605, 1.315, 12.054], [4.233, 8.568, 6.95], [8.239, 8.467, 10.655], [9.277, 2.911, 9.804], [7.244, 10.468, 6.28], [8.555, 5.945, 5.511], [9.135, 7.288, 6.23], [5.871, 5.094, 11.504], [5.429, 2.406, 9.032], [8.223, 7.359, 7.589], [0.26, 7.228, 6.408], [1.817, 6.752, 6.443], [8.934, 8.699, 5.428], [9.575, 10.321, 12.768], [1.32, 0.716, 24.361], [5.627, 4.286, 20.637], [3.914, 2.466, 23.276], [10.48, 7.676, 20.677], [9.163, 5.966, 23.253], [4.224, 2.47, 21.206], [2.798, 4.214, 22.981], [6.569, 8.225, 18.784], [8.043, 4.217, 22.969], [2.824, 2.485, 19.809], [5.285, 2.47, 24.75], [7.727, 9.46, 24.786], [6.579, 0.714, 24.373], [9.469, 7.943, 18.971], [3.915, 5.968, 23.274], [8.174, 2.43, 19.423], [9.161, 9.466, 23.252], [2.472, 2.463, 24.798], [9.439, 0.721, 19.198], [9.527, 3.997, 19.003], [3.911, 7.711, 19.124], [6.58, 4.216, 24.37], [10.53, 2.465, 24.728], [1.324, 4.213, 24.363], [1.398, 2.473, 21.151], [6.741, 2.437, 20.959], [1.678, 4.035, 19.156], [5.324, 0.722, 22.791], [5.325, 7.716, 22.79], [7.728, 5.966, 24.784], [2.47, 5.966, 24.79], [4.15, 9.542, 21.05], [8.044, 7.715, 22.966], [10.572, 0.719, 22.772], [6.766, 3.836, 18.92], [9.427, 2.509, 21.093], [10.572, 7.72, 22.773], [4.084, 5.874, 21.041], [4.203, 0.88, 19.133], [6.581, 7.713, 24.368], [8.422, 0.681, 16.0], [7.728, 2.467, 24.786], [1.324, 7.717, 24.361], [6.564, 6.048, 20.475], [3.913, 9.469, 23.273], [5.284, 9.469, 24.745], [9.407, 2.35, 14.674], [2.469, 9.466, 24.794], [2.93, 9.698, 19.278], [9.525, 5.912, 21.158], [5.625, 0.708, 20.712], [6.72, 9.48, 20.914], [10.531, 5.967, 24.728], [5.284, 5.967, 24.75], [9.372, 9.491, 21.109], [5.486, 7.74, 20.554], [4.17, 4.08, 19.078], [2.978, 5.816, 19.069], [1.679, 0.954, 19.119], [10.676, 4.252, 20.625], [9.161, 2.466, 23.253], [0.273, 0.69, 20.656], [2.796, 0.718, 22.978], [10.572, 4.214, 22.775], [6.582, 3.145, 14.689], [2.799, 7.719, 22.98], [5.322, 4.22, 22.79], [1.317, 9.288, 20.39], [10.528, 9.472, 24.727], [8.043, 0.715, 22.975], [1.317, 6.334, 20.032], [8.094, 9.531, 19.32], [8.371, 2.254, 17.161], [7.717, 5.99, 17.913], [2.59, 9.312, 17.38], [8.517, 9.647, 17.109], [4.069, 1.854, 14.672], [8.318, 3.721, 14.225], [0.497, 8.112, 16.807], [6.505, 0.632, 15.475], [2.596, 0.723, 11.862], [0.383, 3.561, 16.909], [5.433, 2.452, 17.316], [2.367, 5.87, 17.122], [5.3, 7.712, 11.724], [5.166, 8.661, 16.655], [5.652, 6.257, 16.103], [3.891, 5.166, 15.003], [6.866, 0.757, 18.985], [5.629, 1.442, 13.977], [9.013, 5.087, 15.172]]}, "run_times": ["melt and quench of 2 cells with the learned potential PET-MAD, 64 runs (163 atoms): 2,093 to 5,482 s each on 4 vCPUs (AMD EPYC, Intel Xeon).", "r²SCAN relaxation, 128 runs (163 atoms): 359 to 2,235 s each on 16 vCPUs (AMD EPYC, Intel Xeon).", "HSE06 single point, 4 runs (163 atoms): 521 to 1,198 s each on 16 vCPUs (AMD EPYC, Intel Xeon)."]}